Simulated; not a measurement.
{"formula": "Y6InGe2Te3", "space_group": "C2/m", "property": "optical response and colour of a metal", "method": {"name": "r²SCAN+rVV10", "program": "dft", "known_error": "In our tests on 21 metals, its reflectance near 633 nm missed the measured one by 4 percentage points in the median, but by 19 to 28 in copper, TiN and AuAl₂, and in an earlier test by 38 in VN."}, "notes": ["The spectrum is that of independent particles, without local fields or spin–orbit coupling. The free electrons' damping isn't calculated, but taken as 0.1 eV. The transitions between bands are smeared by 0.1 eV, and their lifetimes, which would smooth peaks and dips, are left out.", "A reflectance is a flat surface's at normal incidence, and the colour is that of its mirror reflection in daylight. They and ε are means over polarisations. The film is free-standing and has that mean ε, and the sunlight is AM1.5G. The sphere is far smaller than the wavelength, and a value for a range is a mean over photon energy.", "The lowest plasmon is taken as the first energy at which ε₁ rises through zero with an ε₂ under 2, or under 5 if that zero is sharp. The strongest peak of energy loss can lie far higher. Over 8 eV ε₁ often grazes zero, so the plasmon can be many eV wide, and another zero could have counted. Its energy hasn't been tested against measurement."], "structure": {"cell": {"a": 18.875, "b": 4.219, "c": 8.749, "beta": 104.58}, "sites": [["Y", "4i", 0.1671, 0, 0.1059], ["Y", "4i", 0.1745, 0, 0.5658], ["Y", "4i", 0.4914, 0, 0.7461], ["In", "2a", 0, 0, 0], ["Ge", "4i", 0.3329, 0, 0.6657], ["Te", "2c", 0, 0, 0.5], ["Te", "4i", 0.3351, 0, 0.1685]], "relaxed_in": "r²SCAN+rVV10", "starting_structure": "a calculated one from the Alexandria database"}, "values": {"unscreened_plasma_energy_of_free_electrons_eV": 2.02, "least_unscreened_plasma_energy_over_polarisations_eV": 1.55, "polarisation_of_plasmon_and_onset": "in the direction in which the crystal conducts best", "lowest_plasmon_eV": 14.77, "interband_onset_eV": null, "reflectance_percent": {"450 nm": 34, "550 nm": 33, "633 nm": 35, "650 nm": 35}, "permittivity_at_633_nm": {"ε1": 4.7, "ε2": 9.4}, "interband_ε2": {"0.5 eV": 26, "0.75 eV": 18, "1 eV": 16, "1.25 eV": 14, "1.5 eV": 12, "2 eV": 9.3, "3 eV": 9.4, "5 eV": 9.0}, "colour_CIELAB": {"L*": 65, "a*": 2, "b*": 0, "C*": 2}, "sunlight_absorbed_by_an_opaque_piece_percent": 60, "daylight_through_a_10_nm_film_percent": 44, "width_of_hyperbolic_range_eV": 0.0, "absorption_of_a_small_sphere_in_water_um2_per_um3": {"400 to 700 nm": 15, "700 to 1350 nm": 8.3}, "mean_interband_ε2_from_800_to_2500_nm": 16}, "ground_state": {"method": "r²SCAN+rVV10", "program": "dft", "energy_above_hull_meV_per_atom": 73, "magnetic_order": "none"}, "notes_on_the_results": {"notes": ["The free electrons' plasma energy is 2.02 eV (2.4 along b, 2.0 at 27° from a and 1.5 at 13° from c). The plasmon is given for light polarised in the direction in which the crystal conducts best. That polarisation's ε₁ first rises through zero at 0.81 eV, but with an ε₂ of 19 that is too damped to count as a plasmon. The lowest zero that is sharp, or has little loss, is the plasmon at 14.77 eV.", "For light polarised in the direction in which the crystal conducts best, the ε₂ of the transitions between bands is already over 1 at 0.3 eV, the lowest energy that is looked at, so no onset is given. A clear window, in which it stays under 1 just above the plasmon, is looked for only where the plasmon lies under 5 eV.", "At 633 nm, depending on the polarisation, the reflectance runs from 33 to 38%, a contrast of 5 points.", "The absorption of a small sphere of it in water has no strong, clear peak between 0.5 and 5 eV, but rises to 46 μm² per μm³ by 5 eV. The sphere's plasmon needs ε₁ near −3.5 and a small ε₂.", "From 5.30 eV to 6.42 eV, ε₁ is negative for one polarisation and positive for another, and that is the widest of several such stretches. But to count as hyperbolic it has to be larger in size than ε₂ in both, and no such range is 0.05 eV wide. Within that stretch it comes nearest at 5.76 eV, where ε is −1.1 + 7.6i along b and 0.77 + 6.7i at 34° from c."]}, "run_times": {"this_property": ["r²SCAN+rVV10 single point with independent-particle optics (12 atoms, 200 k-points, 100-point k-mesh for the optics, 200 bands, k·p interpolation between the k-points): 2.3 min on 16 vCPUs (Intel Xeon)."]}}